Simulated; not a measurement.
{"formula": "ZnBe2Se3", "space_group": "Cc", "property": "point defect", "of": {"defect": "F on Se's site", "site": ["Se", "4a", 0.1394, 0.0951, 0.3934]}, "method": {"name": "r²SCAN supercell at one k-point, searched from several starting structures in PBEsol, corrected for its size, and set against HSE06's band edges", "program": "VASP 6.6.1, with our DFT code for the band edges and the permittivity, and pydefect 0.10.1 for the correction", "known_error": "Twenty donors' levels were 0.15 eV from measured ones on average, but the seven deeper than 0.1 eV were 0.4 off and the worst 1.4; formation energies were 0.5 eV off for Schottky and Frenkel pairs, nearly all in halides, and a like calculation of neutral oxygen vacancies was 0.8 eV off."}, "notes": ["F₂ is taken as no richer than at 1000 K and 1 bar, and all else is at 0 K.", "The remaining notes are on the crystal's structure and ground state.", "The gap in r²SCAN is typically 20 to 30% too narrow, by our tests."], "caution": "Some of these results are doubtful; see the notes after them.", "values": {"host_band_gap_eV": 3.53, "stable_charges": [1, -1], "transition_levels": [{"charges": "+1/-1", "above_valence_band_eV": 1.97, "below_conduction_band_eV": 1.56}], "formation_energy_with_fermi_level_at_valence_band_top_eV": {"+1": 0.43, "0": 2.66, "-1": 4.37}, "formation_energy_with_fermi_level_in_mid_gap_eV": 2.19, "growth_for_these_energies": {"favours_the_defect": "most", "chemical_potentials_from_elements_at_0_K_eV": {"F": -5.17, "Se": -1.7}, "in_equilibrium_with": ["the phases into which the crystal would decompose, in its place", "elemental Zn", "solid BeSe from the Materials Project", "solid ZnSe from the Materials Project", "solid BeF₂ from the Materials Project"]}, "capture_of_a_carrier": {"charge_before": 0, "captures": "electron", "zero_phonon_line_eV": 1.83, "relaxation_energy_eV": 1.09, "mean_phonon_energy_meV": 22, "huang_rhys_factor": 49.0, "classical_barrier_to_nonradiative_capture_eV": 0.12, "emission_peak_if_radiative_eV": 0.74, "emission_width_at_300_K_eV": 0.58}}, "structure": {"cell": {"a": 6.517, "b": 11.322, "c": 6.505, "beta": 109.1}, "sites": [["Zn", "4a", 0, 0.0863, 0], ["Be", "4a", -0.0002, 0.4167, 0.0014], ["Be", "4a", 0.002, 0.2543, 0.502], ["Se", "4a", 0.1047, 0.4183, 0.3682], ["Se", "4a", 0.1349, 0.2621, 0.8701], ["Se", "4a", 0.1394, 0.0951, 0.3934]], "relaxed_in": "r²SCAN", "starting_structure": "a calculated one from the Alexandria database"}, "ground_state": {"method": "r²SCAN", "program": "our DFT code", "energy_above_hull_meV_per_atom": 14, "magnetic_order": "none"}, "notes_on_the_results": {"notes": ["Charges from +1 to −1 were calculated, in a supercell of 48 atoms whose images lie 9.9 Å apart. There, at one mean-value k-point, away from Γ, VASP relaxed 13 defect structures with PBEsol, and then, with r²SCAN, the best at each charge that the defect held. A relaxation stops, often at its first step in the second functional, once it is predicted to gain under 4 meV more in the first or 8 meV in the second, and that gain is counted. One that runs out of steps may have up to 50 meV left. The size correction (after Kumagai and Oba) uses a static permittivity of 8.2 to 8.3 by axis. Of three sites it is on the one that is lowest at a charge of +1, by 0.11 and 0.13 eV in PBEsol. Its other charges were started only there, and on another site its levels may differ.", "Aligned by the mean electrostatic potential, HSE06's valence-band top lies 0.33 eV below r²SCAN's, and its conduction-band bottom 0.08 eV above r²SCAN's, whose gap is 3.12 eV with the supercell's settings. Unless it is said below, a deep level stays put while those edges move, so its depth changes by that edge's shift.", "The level (+1/−1) takes more than one electron at once (negative U), and there the charge 0 lies 0.26 eV higher.", "At a charge of +1, it has 2 Be at 1.63 Å, where Se had 2 Be at 2.23 Å and 2 Zn at 2.43 Å (of which 2 Zn are now 3.35 to 3.46 Å away), and lies 0.7 Å off the site. At a charge of −1, it has 2 Be at 1.60 Å, where Se had 2 Be at 2.23 Å and 2 Zn at 2.43 Å (of which 2 Zn are now 2.86 to 2.99 Å away), and lies 1.1 Å off the site, and 2 Zn atoms have moved 0.6 to 0.8 Å towards the defect's site.", "These energies put the crystal 14 meV per atom above its competing phases of other formulas, which is within the functional's error, so it is taken as level with them, which narrows the chemical potentials' range or fixes them.", "At a charge of 0 the defect can capture an electron from the conduction-band bottom, which frees 1.83 eV. The atoms then move, by 5.0 amu^½ Å in mass-weighted distance, and give 1.09 eV to phonons, so the emission peaks at 0.74 eV. Of that relaxation, 0.12 eV is the correction for the cell's size, mostly for the ions' polarisation beyond it. The motion and its forces are only those within the cell. By the forces that set off that motion, the phonons' mean energy is 22 meV, and so the Huang–Rhys factor is 49. That makes the band 0.37 eV wide at half its height in the cold, and 0.58 eV at 300 K. The two states' parabolas cross 0.12 eV up, which is the classical barrier to capture without light. Any error in HSE06's gap passes into these energies. This capture is at the level (0/−1), 1.71 eV above the valence-band top and 1.83 eV below the conduction-band bottom. That isn't among the levels above, since the state at a charge of 0 misses being stable by 0.26 eV where it comes nearest. In that state, with one unpaired electron and 49% of the atoms' spin on two Zn, it has 2 Be at 1.62 Å, where Se had 2 Be at 2.23 Å and 2 Zn at 2.43 Å (of which 2 Zn are now 2.93 to 3.06 Å away), and lies 0.9 Å off the site. Stiff modes rule the phonons' mean energy, so the Huang–Rhys factor is a lower bound. In our tests in GaN, this method's emission peaks were 0.15 to 0.9 eV too low.", "Only the nearest neighbours are listed, so longer bonds may be left out. HSE06 often makes so wide a gap too narrow, by a few tenths of an eV or, in the widest, by over 2 eV, so levels may lie further from one edge or both than is given, and one just inside the true gap may be missed. The edges' error also passes into the formation energies of charged states, and of those with a shallow or localised carrier."]}, "run_times": {"this_property": ["Our DFT code, r²SCAN single point (12 atoms, 36 k-points): 9 s on 4 vCPUs (Intel Xeon 6975P-C).", "Our DFT code, HSE06 single point with band energies (12 atoms, 3×3×3 k-mesh, bands at 3 k-points): 64 s on 16 vCPUs (Intel Xeon Platinum 8488C).", "Our DFT code, r²SCAN single point with band energies (12 atoms, 100 k-points, bands at 4 k-points): 15 s on 4 vCPUs (AMD EPYC 9R14).", "Our DFT code, r²SCAN DFPT Γ-point phonons, permittivity and Born charges with their ground state (12 atoms, 36 k-points, further k-points of its own for the field's response): 31 s on 16 vCPUs (AMD EPYC).", "pydefect, finite-size charge corrections, 14 runs: 2 s each on 4 vCPUs, summing to 28 s.", "Its runs, timed or not, include those on the perfect crystal, and any on an element, but not those behind its hull of competing phases."]}}